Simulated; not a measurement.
{"formula": "KFeAs2O7", "space_group": "P-1", "property": "refractive index and optical absorption", "method": {"name": "r²SCAN+U by independent particles, moved to HSE06's gap, without excitons, local fields, phonons or spin–orbit coupling", "program": "dft", "known_error": "We have no test on magnets, and in our tests on 54 other crystals with direct gaps over 1.2 eV, it missed the refractive index measured below the gap by 3% on average."}, "notes": ["In a magnet one shift for all transitions is crude, and those within an ion's own shell, which colour many such crystals, are missing.", "The onsets share the error of HSE06's gap. In our tests on 44 magnetic insulators of 3d metals, HSE06 missed the measured gap, mostly an edge of absorption, by 0.7 eV on average, and was usually too wide.", "Coordinates of k are in the reciprocal axes of the conventional cell.", "The remaining notes are on the crystal's structure and ground state.", "In our tests on oxides, the gap in r²SCAN with a U missed measured ones by 0.5 eV on average, and was about as often too wide as too narrow.", "r²SCAN+U can choose the wrong magnetic order, or give one to a crystal that really has none."], "values": {"refractive_index_at_long_wavelengths": 1.77, "electronic_permittivity": 3.12, "refractive_index_at_589_nm": 1.8, "refractive_index_at_589_nm_by_polarisation": {"at 11° from a": 1.79, "at 33° from b": 1.81, "at 28° from c": 1.81}, "birefringence_at_long_wavelengths": 0.023, "birefringence_at_589_nm": 0.026, "abbe_number": 28, "onset_of_direct_absorption_at_1_per_μm_eV": 4.21, "onset_above_band_gap_eV": 0.05, "onset_of_direct_absorption_at_10_per_μm_eV": 4.38, "direct_absorption_at_589_nm_per_μm": 0, "efficiency_of_an_ideal_solar_cell_0.5_μm_thick_by_direct_absorption_percent": 0.0}, "structure": {"cell": {"a": 7.668, "b": 8.411, "c": 10.145, "alpha": 89.38, "beta": 89.68, "gamma": 73.73}, "sites": [["K", "2i", 0.1581, 0.4612, 0.1753], ["K", "2i", 0.1816, 0.9406, 0.3252], ["Fe", "2i", 0.234, 0.7342, 0.9069], ["Fe", "2i", 0.2335, 0.2289, 0.5995], ["As", "2i", 0.125, 0.6654, 0.6038], ["As", "2i", 0.1549, 0.1468, 0.9231], ["As", "2i", 0.4381, 0.3234, 0.8551], ["As", "2i", 0.4504, 0.7958, 0.6331], ["O", "2i", -0.0012, 0.7119, 0.9911], ["O", "2i", 0.0031, 0.2169, 0.5134], ["O", "2i", 0.0798, 0.7789, 0.7421], ["O", "2i", 0.1055, 0.181, 0.7633], ["O", "2i", 0.1063, 0.4746, 0.621], ["O", "2i", 0.1875, 0.9556, 0.9809], ["O", "2i", 0.2716, 0.4978, 0.8725], ["O", "2i", 0.3319, 0.9802, 0.5746], ["O", "2i", 0.3333, 0.2623, 0.419], ["O", "2i", 0.3498, 0.6535, 0.558], ["O", "2i", 0.3617, 0.6673, 0.0891], ["O", "2i", 0.366, 0.1827, 0.9562], ["O", "2i", 0.4478, 0.7592, 0.796], ["O", "2i", 0.4531, 0.2456, 0.702]], "relaxed_in": "r²SCAN+U (U = 2.5 eV on Fe)", "starting_structure": "a calculated one from the Materials Project"}, "ground_state": {"method": "r²SCAN+U", "program": "dft", "energy_above_hull_meV_per_atom": 0, "magnetic_order": "ferrimagnetic"}, "notes_on_the_results": {"notes": ["Every transition is moved up by 1.15 eV, which makes the least direct gap 4.18 eV, as in HSE06. The band gap in HSE06 is 4.16 eV, and without phonons nothing is absorbed between the two.", "The transition across r²SCAN+U's least direct gap, at the zone-boundary point k = (0, 0.5, 0.5), is weak: its Kane energy 2|p|²/m is 0.07 eV, as a mean over polarisations. That is summed over the 2 transitions within about 0.03 eV of the lowest. The first transition at that point whose mean Kane energy is 1 eV or more lies 1.50 eV higher.", "The polarisations' onsets lie close together: their spread, from where one reaches 1 per μm to where all do, is 0.05 eV.", "Up to 11 eV, the mean ε₂, smoothed by 0.1 eV, has peaks of 1.8 at 5.9 eV and 1.9 at 8.3 eV.", "The remaining notes are on the crystal's structure and ground state.", "Its opposed Fe moments are equal, as in an antiferromagnet, and it counts as ferrimagnetic only because no symmetry relates their sites."]}, "run_times": {"this_property": ["HSE06 single point with band energies (44 atoms, 8 k-points, bands at 6 k-points, spin-polarised): 61 s on 32 vCPUs (AMD EPYC).", "r²SCAN+U single point with independent-particle optics (44 atoms, 64 k-points, 347 bands, k·p interpolation between the k-points, spin-polarised): 4.3 min on 16 vCPUs (AMD EPYC).", "r²SCAN+U single point with independent-particle optics (44 atoms, 64 k-points, 1 k-point for the optics, 89 empty bands, spin-polarised): 2.9 min on 16 vCPUs (AMD EPYC).", "Together these used 2.5 vCPU-hours."]}}